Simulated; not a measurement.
{"formula": "AgInSe2", "space_group": "I-42d", "property": "dielectric response", "method": {"name": "r²SCAN perturbation theory for the field, and r²SCAN+rVV10 finite displacements for the vibrations, at 0 K", "program": "dft", "known_error": "In our tests against measurements, in r²SCAN, electronic permittivities were typically 5% off (81 crystals)."}, "notes": ["The remaining notes are on the crystal's structure and ground state.", "r²SCAN+rVV10 puts Cu's and Ag's filled d levels too high, so such a compound's gap is typically 0.6 to 1.1 eV too narrow, and can close."], "caution": "Some of these results are doubtful; see the notes after them.", "structure": {"cell": {"a": 6.124, "c": 11.774}, "sites": [["Ag", "4a", 0, 0, 0], ["In", "4b", 0, 0, 0.5], ["Se", "8d", 0.2556, 0.25, 0.125]], "relaxed_in": "r²SCAN+rVV10", "starting_structure": "a measured one from the Crystallography Open Database"}, "values": {"static_permittivity": null, "electronic_permittivity": null, "ionic_permittivity": null, "refractive_index": null, "principal_refractive_indices": null, "birefringence": null, "reflectance_below_the_gap": null, "electronic_polarisability_Å3_per_formula_unit": null, "static_permittivity_tensor": null, "electronic_permittivity_tensor": null, "born_charges_e": null, "infrared_active_frequencies_cm-1": null, "permittivity_that_each_adds": null, "other_optical_frequencies_cm-1": null, "highest_polar_longitudinal_frequency_cm-1": null}, "measured": ["The measured highest infrared-active phonon that isn't an LO mode is 219 cm⁻¹, the highest seen with light polarised across c, at room temperature, by far-infrared reflectivity, on a single crystal (Nikolic et al., Fizika, 1978).", "A measured frequency includes anharmonicity, which a harmonic one leaves out, and a mode that the measurement doesn't see can lie higher."], "ground_state": {"method": "r²SCAN+rVV10", "program": "dft", "energy_above_hull_meV_per_atom": 0, "magnetic_order": "none"}, "notes_on_the_results": {"notes": ["The numbers that follow are only as calculated, and are too unsure to count as results. The response to a field didn't converge with the k-points. The DFT code puts the error of ε∞ at 2.3.", "Electronic permittivity ε∞, with the ions held: 8.36 in the plane of a and b and 8.66 along c, with a mean of 8.46. Well below the gap and above the vibrations, the mean gives a refractive index of 2.909, and the birefringence is 0.051, with the higher index for a field along c.", "Born charges in e, as means over directions: Ag +1.26, In +2.85, Se −2.06 (principal values −2.89, −1.82 and −1.46).", "Static permittivity, with the ions free and the cell held: 11.1 in the plane of a and b and 11.9 along c, with a mean of 11.4. Of the 2.91 that the ions add to the mean permittivity, 0.91 comes from the vibration at 199 cm⁻¹ (kinetic energy 52% Se and 47% In), 0.62 from that at 146 cm⁻¹ (67% Se and 25% Ag) and 0.45 from that at 155 cm⁻¹ (69% Se and 28% Ag). The lowest vibration that adds 0.1 or more is at 113 cm⁻¹ (57% Ag, 28% In and 15% Se), and adds 0.19. The polar vibrations' mean frequency, weighted by what each adds and taken over inverse squares, is 163 cm⁻¹. That leaves out those under 61 cm⁻¹, which together add only 0.08.", "Optical vibrations at Γ, without the longitudinal shift, in cm⁻¹: 18* (×2), 42*, 51, 61* (×2), 113* (×2), 128, 146*, 151, 155* (×2), 167, 191, 199* (×2), 205, 210*, 212* (×2). Those marked * are infrared-active. The lowest optical vibration's kinetic energy is 64% Ag and 29% Se, and the highest one's 68% Se and 32% In. With the field that a long polar wave brings, the highest frequency in any direction is 228 cm⁻¹.", "The lowest frequency is too near zero to tell whether the crystal would distort, since for such a vibration a real one under 20 cm⁻¹ can't be told from an imaginary one."]}, "run_times": {"this_property": ["r²SCAN+rVV10 finite-difference Γ-point phonons with their ground state (8 atoms, 200 k-points): 2.4 min on 16 vCPUs (AMD EPYC).", "r²SCAN DFPT permittivity and Born charges with their ground state (8 atoms, 200 k-points, 800-point k-mesh for the field's response in a reduced basis): 5.4 min on 16 vCPUs (Intel Xeon).", "r²SCAN DFPT permittivity and Born charges with their ground state (8 atoms, 800 k-points, 1,920-point k-mesh for the field's response in a reduced basis): 10 min on 32 vCPUs (Intel Xeon).", "Together these used 7.5 vCPU-hours."]}}